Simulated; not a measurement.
{"formula": "MnRhPtGa", "space_group": "Pmmm", "property": "optical response and colour of a metal", "method": {"name": "r²SCAN", "program": "dft", "known_error": "In our tests on 21 metals, its reflectance near 633 nm missed the measured one by 4 percentage points in the median, but by 19 to 28 in copper, TiN and AuAl₂, and in an earlier test by 38 in VN."}, "notes": ["The spectrum is that of independent particles, without local fields or spin–orbit coupling. The free electrons' damping isn't calculated, but taken as 0.1 eV. The transitions between bands are smeared by 0.1 eV, and their lifetimes, which would smooth peaks and dips, are left out.", "A reflectance is a flat surface's at normal incidence, and the colour is that of its mirror reflection in daylight. They and ε are means over polarisations. The film is free-standing and has that mean ε, and the sunlight is AM1.5G. The sphere is far smaller than the wavelength, and a value for a range is a mean over photon energy. The dip is the lowest clear local minimum from 390 to 750 nm, and its place is only rough.", "These are the figures of the magnetic order that is given, and can change much with that order. The plasma energy and colour can be far off if the moments are false.", "The lowest plasmon is taken as the first energy at which ε₁ rises through zero with an ε₂ under 2, or under 5 if that zero is sharp. The strongest peak of energy loss can lie far higher. Over 8 eV ε₁ often grazes zero, so the plasmon can be many eV wide, and another zero could have counted. Its energy hasn't been tested against measurement.", "The remaining notes are on the crystal's structure and ground state.", "r²SCAN can give a metal moments that are too large, or that the real one lacks, and can choose the wrong order."], "structure": {"cell": {"a": 3.409, "b": 4.052, "c": 4.125}, "sites": [["Mn", "1a", 0, 0, 0], ["Rh", "1d", 0.5, 0, 0.5], ["Pt", "1f", 0.5, 0.5, 0], ["Ga", "1g", 0, 0.5, 0.5]], "relaxed_in": "r²SCAN", "starting_structure": "a calculated one from the Alexandria database"}, "values": {"unscreened_plasma_energy_of_free_electrons_eV": 4.08, "least_unscreened_plasma_energy_over_polarisations_eV": 3.19, "polarisation_of_plasmon_and_onset": "along a", "lowest_plasmon_eV": 14.47, "interband_onset_eV": null, "reflectance_percent": {"450 nm": 47, "550 nm": 50, "633 nm": 53, "650 nm": 54}, "permittivity_at_633_nm": {"ε1": 0.83, "ε2": 19}, "dip_in_reflectance": {"wavelength_nm": 480, "reflectance_percent": 45}, "interband_ε2": {"0.5 eV": 65, "0.75 eV": 49, "1 eV": 32, "1.25 eV": 26, "1.5 eV": 24, "2 eV": 18, "3 eV": 17, "5 eV": 8.3}, "colour_CIELAB": {"L*": 76, "a*": 3, "b*": 3, "C*": 4}, "sunlight_absorbed_by_an_opaque_piece_percent": 43, "daylight_through_a_10_nm_film_percent": 26, "width_of_hyperbolic_range_eV": 0.0, "absorption_of_a_small_sphere_in_water_um2_per_um3": {"400 to 700 nm": 14, "700 to 1350 nm": 5.2}, "mean_interband_ε2_from_800_to_2500_nm": 37}, "ground_state": {"method": "r²SCAN", "program": "dft", "energy_above_hull_meV_per_atom": 59, "magnetic_order": "antiferromagnetic"}, "notes_on_the_results": {"notes": ["The free electrons' plasma energy is 4.08 eV (5.4 along a, 3.2 along b and 3.3 along c). The plasmon is given for light polarised along a, where the crystal conducts best. That polarisation's ε₁ first rises through zero at 2.31 eV, but with an ε₂ of 12 that is too damped to count as a plasmon. The lowest zero that is sharp, or has little loss, is the plasmon at 14.47 eV.", "For light polarised along a, the ε₂ of the transitions between bands is already over 1 at 0.3 eV, the lowest energy that is looked at, so no onset is given. A clear window, in which it stays under 1 just above the plasmon, is looked for only where the plasmon lies under 5 eV.", "At 633 nm, by axis, ε is −5.0 + 16i along a, 3.0 + 22i along b and 4.5 + 19i along c. Depending on the polarisation, it reflects 57% along a, 53% along b and 49% along c, a contrast of 8 points.", "The absorption of a small sphere of it in water has no strong, clear peak between 0.5 and 5 eV, but rises to 58 μm² per μm³ by 5 eV. The sphere's plasmon needs ε₁ near −3.5 and a small ε₂.", "From 0.61 eV to 2.31 eV, ε₁ is negative for one polarisation and positive for another, and that is the widest of several such stretches. But to count as hyperbolic it has to be larger in size than ε₂ in both, and no such range is 0.05 eV wide. Within that stretch it comes nearest at 1.16 eV, where ε is −16 + 29i along a, 8.5 + 30i along b and −2.0 + 24i along c."]}, "run_times": {"this_property": ["r²SCAN single point with independent-particle optics (8 atoms, 1,872 k-points, 468-point k-mesh for the optics, 131 bands, k·p interpolation between the k-points, spin-polarised): 96 s on 16 vCPUs (Intel Xeon)."]}}